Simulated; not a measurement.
{"formula": "Sr2MgTaO6", "space_group": "Fm-3m", "property": "magnetocrystalline anisotropy and orbital moments", "method": {"name": "r²SCAN with spin–orbit coupling, by second variation with a local stand-in for r²SCAN's exchange–correlation kernel in the spins' response", "program": "dft", "known_error": "On 20 ferromagnetic metals in our tests, given their measured structures and orders, it had the measured easy direction for 15 and the anisotropy constant within a factor of two for 10, but another order can reverse its sign."}, "notes": ["These values belong to the calculated collinear order, which may well not be the real one, and another order would have others.", "The finest k-mesh has 343 points, with 80 empty bands and a smearing of 0.1 eV.", "By its cubic symmetry the crystal has no anisotropy of second order.", "The remaining notes are on the crystal's structure and ground state.", "r²SCAN can give a metal moments that are too large, or that the real one lacks, and can choose the wrong order."], "caution": "The crystal's structure or ground state is in some doubt; see the notes after the results.", "structure": {"cell": {"a": 8.006}, "sites": [["Sr", "8c", 0.25, 0.25, 0.25], ["Mg", "4a", 0, 0, 0], ["Ta", "4b", 0.5, 0.5, 0.5], ["O", "24e", 0.2538, 0, 0]], "relaxed_in": "r²SCAN", "starting_structure": "a calculated one from the Alexandria database"}, "values": {"anisotropy_constant_MJ_per_m3": null}, "ground_state": {"method": "r²SCAN", "program": "dft", "energy_above_hull_meV_per_atom": 87, "magnetic_order": "ferromagnetic"}, "notes_on_the_results": {"notes": ["None of the figures below is given as a value, since it is an oxide or a halide that comes out as a metal, which is often false and then spoils the anisotropy.", "Spin–orbit coupling is added to the collinear state by second variation. In r²SCAN the spin moments within atomic spheres are O 0.17 μB. The net spin moment gives μ₀M = 0.09 T.", "Orbital moments within atomic spheres, in second variation, with the spins along a, and positive where parallel to the atom's spin: Ta −0.003 μB.", "The remaining notes are on the crystal's structure and ground state.", "The crystal's carriers and moments are those of holes in its anions' p bands. A functional without exact exchange spreads such holes too far, and so can a hybrid on the same symmetric structure. A real crystal would probably trap them, on single anions or in bonds between two, and not be a magnetic metal."]}, "run_times": {"this_property": ["r²SCAN single point with force-theorem magnetic anisotropy (10 atoms, 7×7×7 k-mesh, spin-polarised): 43 s on 4 vCPUs (Intel Xeon)."]}}